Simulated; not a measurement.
{"formula": "Ba2GdGaS5", "space_group": "P-1", "property": "electric field gradients and quadrupole couplings", "method": {"name": "r²SCAN+rVV10", "program": "dft", "known_error": "In our tests on 74 crystals, none a known magnet or with a U, 83 quadrupole couplings lay typically 10% from the measured ones, but small ones can be far off, and in four salts with nearly degenerate d orbitals Fe's Mössbauer splittings were mostly 1.6 to 3 times too large."}, "notes": ["The gradients are for atoms at rest. Vzz is the tensor's principal value of largest size. A coupling is the size of eQVzz/h, for the isotope's tabulated quadrupole moment Q (Stone, IAEA, INDC(NDS)-0833, 2021). A site's number counts its element's sites in the structure's order.", "Spin–orbit coupling is left out, which can move the gradients at and beside Gd. In our tests it moved some heavy elements' by next to nothing, and Bi's in Bi₂Se₃ by over half.", "The gradient at Gd is less sure than the known error says: in our tests on three metals, Gd's was 0.4 to 1.6 times the measured one.", "The gradients are those of the magnetic state, whose order, uneven filling of the orbitals or slight distortion can give a site a gradient or an asymmetry that the structure's symmetry forbids. Where it makes a site's atoms differ, the largest is given. An NQR line leaves out the hyperfine field of that order, which would split it.", "The remaining notes are on the crystal's structure and ground state.", "The gap in r²SCAN+rVV10 is typically 20 to 30% too narrow, by our tests.", "r²SCAN+rVV10 can choose the wrong magnetic order, or give one to a crystal that really has none."], "caution": "Some of these results are doubtful; see the notes after them.", "structure": {"cell": {"a": 7.049, "b": 8.428, "c": 9.091, "alpha": 103.73, "beta": 103.11, "gamma": 107.6}, "sites": [["Ba", "2i", 0.1311, 0.4757, 0.2898], ["Ba", "2i", 0.1671, 0.9921, 0.2976], ["Gd", "2i", 0.4961, 0.23, 0.9972], ["Ga", "2i", 0.304, 0.3707, 0.6871], ["S", "2i", -0.0059, 0.242, 0.4945], ["S", "2i", 0.2068, 0.911, 0.9468], ["S", "2i", 0.2122, 0.4066, 0.9217], ["S", "2i", 0.4809, 0.6459, 0.6876], ["S", "2i", 0.4879, 0.1903, 0.6843]], "relaxed_in": "r²SCAN+rVV10", "starting_structure": "a guess, made by putting other elements into another crystal's structure, and relaxing or resizing it with learned potentials"}, "values": {"sites": {"Ba1": {"Vzz_1e21_V_per_m2": -4.02, "asymmetry": 0.9, "isotope": "137Ba", "quadrupole_coupling_size_MHz": 22.9, "highest_NQR_line_MHz": 12.9}, "Ba2": {"Vzz_1e21_V_per_m2": -8.53, "asymmetry": 0.5, "isotope": "137Ba", "quadrupole_coupling_size_MHz": 48.7, "highest_NQR_line_MHz": 25.3}, "Gd": {"Vzz_1e21_V_per_m2": 6.02, "asymmetry": 0.4, "isotope": "155Gd", "quadrupole_coupling_size_MHz": 185, "highest_NQR_line_MHz": 94.9}, "Ga": {"Vzz_1e21_V_per_m2": 4.4, "asymmetry": 0.93, "Vzz_axis": "towards a neighbouring S", "isotope": "69Ga", "quadrupole_coupling_size_MHz": 18.2, "highest_NQR_line_MHz": 10.3}, "S1": {"Vzz_1e21_V_per_m2": 9.63, "asymmetry": 0.14, "isotope": "33S", "quadrupole_coupling_size_MHz": 16.2, "highest_NQR_line_MHz": 8.11}, "S2": {"Vzz_1e21_V_per_m2": -1.41, "asymmetry": 0.47, "isotope": "33S", "quadrupole_coupling_size_MHz": 2.36, "highest_NQR_line_MHz": 1.23}, "S3": {"Vzz_1e21_V_per_m2": 6.83, "asymmetry": 0.42, "isotope": "33S", "quadrupole_coupling_size_MHz": 11.5, "highest_NQR_line_MHz": 5.9}, "S4": {"Vzz_1e21_V_per_m2": 9.13, "asymmetry": 0.03, "isotope": "33S", "quadrupole_coupling_size_MHz": 15.3, "highest_NQR_line_MHz": 7.66}, "S5": {"Vzz_1e21_V_per_m2": 9.34, "asymmetry": 0.14, "isotope": "33S", "quadrupole_coupling_size_MHz": 15.7, "highest_NQR_line_MHz": 7.86}}}, "ground_state": {"method": "r²SCAN+rVV10", "program": "dft", "energy_above_hull_meV_per_atom": 0, "magnetic_order": "antiferromagnetic"}, "notes_on_the_results": {"notes": ["By Löwdin's projections, Ga's p orbital along the axis of Vzz holds 0.58 electrons, and the two across it 0.61 each on average. These counts move charge from anions to cations, so they compare only between sites with like neighbours, and to about 0.03 electron. In our tests an imbalance of under 0.2 electron followed the gradient poorly.", "Where the asymmetry is near 1, Vzz's sign and axis say little."]}, "run_times": {"this_property": ["r²SCAN+rVV10 single point with electric field gradients (18 atoms, 96 k-points, spin-polarised): 1.8 min on 16 vCPUs (Intel Xeon).", "r²SCAN+rVV10 single point (18 atoms, 96 k-points, spin-polarised): 85 s on 16 vCPUs (AMD EPYC).", "Together these used 51 vCPU-minutes."]}}